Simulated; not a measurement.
{"formula": "AgBiCl4", "space_group": "C2/c", "property": "effective masses", "method": {"name": "r²SCAN+rVV10 without spin–orbit coupling or phonons, as the bare bands' conductivity masses, averaged over each edge's carriers at 300 K", "program": "The DFT code and BoltzTraP2 26.3.1"}, "notes": ["A carrier's mass is the harmonic mean over directions.", "The distance to the next band is the least at one k-point, among the states within 0.1 eV of the edge.", "Spin–orbit coupling on its heavy atoms can change the masses markedly.", "Coordinates of k are in the reciprocal axes of the conventional cell.", "The remaining notes are on the crystal's structure and ground state.", "r²SCAN+rVV10 puts Cu's and Ag's filled d levels too high, so such a compound's gap is typically 1 to 2 eV too narrow, and can close.", "With spin–orbit coupling a gap in r²SCAN+rVV10 is usually too narrow, so it needn't be nearer the real one than the gap without."], "caution": "Some of these results are doubtful; see the notes after them.", "structure": {"cell": {"a": 7.559, "b": 16.102, "c": 6.72, "beta": 123.91}, "sites": [["Ag", "4e", 0, 0.0591, 0.25], ["Bi", "4e", 0, 0.8196, 0.25], ["Cl", "8f", 0.2398, 0.0666, 0.734], ["Cl", "8f", 0.2428, 0.1872, 0.2385]], "relaxed_in": "r²SCAN+rVV10", "starting_structure": "a calculated one from the Alexandria database"}, "values": {"electron_mass_mₑ": 1.9, "electron_masses_by_direction_mₑ": {"at 11° from the normal to the bc plane": 1.3, "along b": 1.5, "at 11° from c": 6.1}, "electron_density_of_states_mass_mₑ": 3.3, "effective_density_of_conduction_states_at_300_K_per_cm3": 1.5e+20, "conduction_bottom_at": "zone-boundary point k = (0, 1, 0)", "distance_to_the_next_conduction_band_eV": 0.0, "hole_mass_mₑ": 10, "hole_masses_by_direction_mₑ": {"at 7° from a": 6.3, "along b": 15, "at 7° from the normal to the ab plane": 16}, "hole_density_of_states_mass_mₑ": 13, "effective_density_of_valence_states_at_300_K_per_cm3": 1.2e+21, "valence_top_at": "near k = (0.2, 1, 0)", "distance_to_the_next_valence_band_eV": 0.0}, "ground_state": {"method": "r²SCAN+rVV10", "program": "dft", "energy_above_hull_meV_per_atom": 32, "magnetic_order": "none"}, "notes_on_the_results": {"on_the_method": {"known_error": "We have no test on bands as narrow as its holes', whose masses depend strongly on the functional, and whose real carriers often hop as small polarons."}}, "run_times": {"this_property": ["r²SCAN+rVV10 single point with band energies, 5 runs (12 atoms, 36 k-points): from 9 s (bands at 258 k-points) to 21 s (bands at 320 k-points) on 16 vCPUs, summing to 79 s.", "r²SCAN+rVV10 single point with band energies (12 atoms, 36 k-points, bands at 1 k-point): 22 s on 4 vCPUs (Intel Xeon).", "BoltzTraP2, band interpolation and Boltzmann transport (12 atoms, 8 bands, 556 irreducible k-points): 7 s on 4 vCPUs (AMD EPYC).", "Together these used 23 vCPU-minutes."]}}